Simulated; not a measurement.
{"formula": "BaRh2As2", "space_group": "I4/mmm", "property": "barrier to an atom's migration", "of": {"atom": "Ba", "mechanism": "vacancy", "path": "the easiest"}, "method": {"name": "r²SCAN in a supercell, on paths from nudged elastic bands in the learned potential PET-MAD", "program": "The DFT code, with UPET 0.3.1 and ASE 3.30 for the paths", "known_error": "For vacancies in eight pure metals in our tests, plain r²SCAN missed measured barriers by 0.12 eV on average."}, "notes": ["The barrier is the least energy, above the lowest form of one isolated vacancy, at which the hops that were found join into an endless path. The energy to make the vacancy, its binding to other defects, and zero-point motion are left out.", "The supercell has 45 atoms and repeats every 10.8 Å, with the crystal's lattice held. The vacancy is neutral, since the crystal is a metal.", "The potential's own figures and the size corrections come from structures that the learned potential PET-MAD relaxed and DFT didn't. The potential was trained on r²SCAN.", "Each energy has its own size correction, for the strain between the defect and its periodic copies, which the potential finds in a cell of 270 atoms.", "Fixed settings of the search for hops, unless a run says otherwise: BFGS relaxes the defect's forms to 0.015 eV/Å or for 150 steps, whichever comes first. Each hop is first relaxed halfway along, in up to 5 of the roomiest ways past the atoms in between. Only hops that may bear on a barrier, and a few more, get a band, by one of those ways. Another way gets one only if its middle lies below that band's top, so a lower way can be missed. A band starts with 5 to 9 images between its ends, and has springs of 1 eV/Å² and the improved tangent. FIRE moves it to 0.3 eV/Å or for 25 steps, and then, with its top image climbing and looser limits for the others, to 0.04 eV/Å or for 80 steps. A band that passes a resting place is split there. A top image that hasn't settled is then moved on its own, by BFGS. A hop is given up if its ends relax to other places, if over 0.12 eV/Å is left on its top image, or if an atom jumps over 2.2 Å between images. In a larger cell BFGS relaxes each form and saddle to 0.01 eV/Å or for 110 steps, with a saddle kept from moving along its unstable mode, or along its band if none is found. It counts as lost there if its fastest atom's distance to one of its 4 nearest neighbours changes by over 0.3 Å. Any band still running 120 minutes into the search is stopped, and so is any relaxation at 180 minutes.", "Fixed settings of the denser bands in PET-MAD: up to 12 hops that still have no saddle, and may decide the easiest path or the barrier that was asked for, get such bands from two starts, and keep the lower. Those have 7 to 35 images between their ends, whatever number the run has set, and springs of 5 eV/Å². FIRE moves them whole for up to 250 steps, and only then do their top images climb, by BFGS. They are given up 220 minutes into the search, and in this potential the search's other two limits on time are 180 minutes longer than usual.", "Fixed settings of DFT's correction of a hop: it takes up to 10 quasi-Newton steps, which start from the potential's force constants and move no atom over 0.2 Å. They end once the next is predicted to change the energy by under 0.02 eV, or 0.06 after the last that is allowed, and that change is added. A saddle whose first forces reach 0.15 eV/Å (rms) is also tested by a step off it, if any step is left."], "caution": "Some of these results are doubtful; see the notes after them.", "structure": {"cell": {"a": 4.052, "c": 13.034}, "sites": [["Ba", "2a", 0, 0, 0], ["Rh", "4d", 0, 0.5, 0.25], ["As", "4e", 0, 0, 0.355]], "relaxed_in": "r²SCAN", "starting_structure": "a calculated one from the Materials Project"}, "values": {"barrier_eV": 1.37, "path_crosses_the_crystal": "in the ab plane", "hops_calculated_in_DFT": [{"between": "two Ba sites", "length_Å": 4.05, "direction": "along a", "saddle_above_the_lowest_form_eV": 1.37}], "neighbours_of_the_moving_atom": {"at_the_limiting_saddle": "4 As at 2.99 Å and 2 Rh at 3.42 Å", "nearest_other_atom_there": "Rh at 4.42 Å", "nearest_As_there_had_they_not_moved": "2.77 Å", "nearest_As_when_it_is_on_its_lattice_site": "8 at 3.43 Å"}, "size_correction_in_the_barrier_eV": -0.04, "by_the_learned_potential_alone": {"barrier_eV": 1.52, "energies_along_the_limiting_hop_without_size_correction_eV": [0.0, 0.21, 0.72, 1.3, 1.56, 1.28, 0.69, 0.19, 0.0], "limiting_hop_bows_by_Å": 0.0}}, "ground_state": {"method": "r²SCAN", "program": "dft", "energy_above_hull_meV_per_atom": 0, "magnetic_order": "none"}, "notes_on_the_results": {"notes": ["For the vacancy, DFT's energy is that of a structure which the potential relaxed and DFT didn't, since DFT's forces on it were already small. Only hops between Ba's own sites were tried, though in an alloy a path through another element's may be lower.", "On the potential's vacancy and saddle, r²SCAN found forces of 0.09 eV/Å (rms). Relaxing the saddle in r²SCAN moved atoms by up to 0.03 Å. That took 1 step for the saddle.", "No barrier is given for all three directions, since Ba's sites don't join up in all three directions by hops of up to 6.3 Å, the longest that the search follows.", "In the supercell the potential has 1.56 eV for the saddle that limits its own easiest path, and on the same structures, with no atom moved, a second potential, PET-OMat, has 1.67 eV.", "The search follows a limited number of forms and hops, and can miss a lower path. Of 2 candidate hops, 1 was followed to a saddle."]}, "run_times": {"this_property": ["The learned potential PET-MAD, relaxations and nudged elastic bands for a vacancy's hops, then single points of the smaller cell in PET-OMat (44 atoms, at least 1 path, minima and saddles relaxed again with 269 atoms): 40 s on 16 vCPUs (Intel Xeon).", "The learned potential PET-MAD, finite-difference Hessian to precondition DFT's steps, 2 runs (44 atoms): 33 to 35 s each on 4 vCPUs (AMD EPYC).", "r²SCAN single point, 3 runs (44 atoms, 4×4×4 k-mesh): 24 to 48 s each on 16 vCPUs (AMD EPYC), summing to 1.8 min.", "Together these used 43 vCPU-minutes."]}}